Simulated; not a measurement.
{"formula": "Zr4TiZn5", "space_group": "P4/mmm", "property": "relaxed structure and formation energy", "method": {"name": "r²SCAN", "program": "dft", "known_error": "On alloys and other crystals with few anions or none in our tests, it missed measured formation enthalpies by 0.05 eV per atom and volumes by 1.5% on average. Its competing phases and elements may have used any of our builds. Put on one zero, their energies agreed within 0.13 meV per atom in nine of ten, but about one magnetic run in fifty ended in another state."}, "notes": ["A learned potential took the relaxation's first steps, and DFT finished it. No distortion of lower symmetry was looked for, except any that an order of spins or orbitals brings, so the crystal may be unstable against one.", "The hull is built from a list of measured and predicted phases of these elements, in the same method. Most of those were relaxed by a learned potential and then loosely by DFT, which in a few left the potential's cell as it was.", "In our tests the cohesive energies of 22 transition metals missed by 0.4 eV per atom on average, and a compound carries its elements' errors in proportion.", "The states at the Fermi level are averaged over about 0.1 eV.", "A label such as Zr1 counts that element's sites, in the structure's order.", "The formation energy is relative to ω-Zr (lower in r²SCAN than its usual form), ω-Ti (lower in r²SCAN than its usual form) and hcp Zn.", "Our list of phases has no other structure of this formula, so none was compared."], "caution": "Some of these results are doubtful; see the notes after them.", "values": {"formation_energy_eV_per_atom": -0.299, "energy_above_hull_meV_per_atom": 11, "cohesive_energy_eV_per_atom": 3.78, "band_gap_eV": 0.0, "states_at_fermi_level_per_eV_per_atom": 0.19, "unenhanced_sommerfeld_coefficient_mJ_per_K2_per_mol_of_atoms": 0.45, "density_g_per_cm3": 6.93, "volume_Å3_per_atom": 17.73, "magnetic_order": "antiferromagnetic", "kind_of_order_is_decided_in_this_method": false, "net_moment_μB_per_formula_unit": 0.0, "dimensions_of_bonding": 3, "is_polar": false, "nearest_neighbours_Å": {"Ti–Zn": 2.73, "Zr–Zn": 2.87}, "neighbours": {"Zr1": "8 Zn (4 at 2.87 and 4 at 2.90 Å), 1 Ti at 3.17 Å and 5 Zr (4 at 3.28 and 1 at 3.38 Å)", "Zr2": "8 Zn at 2.87 Å and 6 Zr (4 at 3.28 and 2 at 3.38 Å)", "Ti": "8 Zn at 2.73 Å, 2 Zr at 3.17 Å and 4 Ti at 3.28 Å", "Zn1": "8 Zr at 2.87 Å and 6 Zn (4 at 3.28 and 2 at 3.38 Å)", "Zn2": "4 Ti at 2.73 Å, 5 Zn (1 at 2.86 and 4 at 3.28 Å) and 4 Zr at 2.90 Å", "Zn3": "8 Zr at 2.87 Å and 6 Zn (4 at 3.28, 1 at 3.38 and 1 at 3.42 Å)"}, "lowest_mixture_of_other_formulas": [{"formula": "ZrZn", "space_group": "Pm-3m", "share_of_atoms": 0.8, "formation_energy_eV_per_atom": -0.322, "structure_is_from": "the Materials Project"}, {"formula": "TiZn", "space_group": "P4/mmm", "share_of_atoms": 0.2, "formation_energy_eV_per_atom": -0.263, "structure_is_by_analogy": true}], "energy_above_that_mixture_meV_per_atom": 11}, "structure": {"cell": {"a": 3.282, "c": 16.464}, "sites": [["Zr", "2g", 0, 0, 0.1923], ["Zr", "2g", 0, 0, 0.3974], ["Ti", "1a", 0, 0, 0], ["Zn", "1d", 0.5, 0.5, 0.5], ["Zn", "2h", 0.5, 0.5, 0.0869], ["Zn", "2h", 0.5, 0.5, 0.2948]], "relaxed_in": "r²SCAN", "before_relaxation": {"source": "a calculated one from the Alexandria database", "space_group": "P4/mmm", "cell": {"a": 3.299, "c": 16.577}, "sites": [["Zr", "2g", 0, 0, 0.1926], ["Zr", "2g", 0, 0, 0.3974], ["Ti", "1a", 0, 0, 0], ["Zn", "1d", 0.5, 0.5, 0.5], ["Zn", "2h", 0.5, 0.5, 0.087], ["Zn", "2h", 0.5, 0.5, 0.2948]]}}, "notes_on_the_results": {"notes": ["The relaxed crystal is itself among the listed phases, one from Alexandria.", "The magnetic order is undecided, since the lowest states are too close to rank with confidence. Only some starts reach its moments, and DFT often gives such a metal moments that the real one lacks, so this one's may not be real.", "It has no gap, as the valence and conduction bands overlap, by at least 0.31 eV."]}, "run_times": {"relaxation_and_ground_state": ["The learned potential PET-MAD, first guess at the structure, which DFT may not use (10 atoms): 11 s on 4 vCPUs (Intel Xeon).", "r²SCAN single point, 8 runs (10 atoms): from 8 s (50 k-points, spin-polarised) to 21 s (256 k-points, spin-polarised, light settings) on 4 vCPUs (Intel Xeon), summing to 1.9 min.", "r²SCAN single point, 6 runs (20 atoms, spin-polarised): from 14 s (128 k-points, light settings) to 25 s (256 k-points) on 16 vCPUs (AMD EPYC), summing to 1.7 min.", "r²SCAN relaxation, 3 runs (256 k-points): from 8 s (10 atoms, 4 steps) to 44 s (20 atoms, spin-polarised, 4 steps) on 16 vCPUs (AMD EPYC), summing to 63 s.", "r²SCAN single point with band energies, 3 runs (20 atoms, 256 k-points, spin-polarised): from 44 s (bands at 70 k-points) to 57 s (bands at 146 k-points) on 16 vCPUs, summing to 2.6 min.", "Together these used 94 vCPU-minutes."]}}